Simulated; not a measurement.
{"formula": "Ba8PdAu3", "space_group": "R-3m", "property": "Mössbauer parameters", "of": {"nucleus": "197Au"}, "method": {"name": "r²SCAN+rVV10", "program": "dft", "known_error": "In our tests on ten salts, and no alloy, its splittings missed the measured ones by 0.4 mm/s on average, and by as much where they were small."}, "notes": ["The parameters are for atoms at rest. They are calculated with harder PAW data than usual. Velocities are for the γ ray of 77.3 keV.", "The hyperfine field rests on the calculated magnetic order, leaves out its orbital and dipolar parts, which can be as large, and isn't given as a value. It has hardly been tested at this nucleus, and may be several times off.", "Spin–orbit coupling is left out, which can move the gradients at and beside Au. In our tests it moved some heavy elements' by next to nothing, and Bi's in Bi₂Se₃ by over half.", "The line was fitted to shifts from −1.47 to +2.45 mm/s, so one outside that range may be further off."], "caution": "Some of these results are doubtful; see the notes after them.", "values": {"sites": {"Au": {"isomer_shift_mm_per_s": null, "quadrupole_splitting_mm_per_s": null, "contact_hyperfine_field_T": null}}}, "structure": {"cell": {"a": 9.384, "c": 22}, "sites": [["Ba", "6c", 0, 0, 0.2537], ["Ba", "18h", 0.162, 0.838, 0.0796], ["Pd", "3a", 0, 0, 0], ["Au", "9e", 0.5, 0, 0]], "relaxed_in": "r²SCAN+rVV10", "starting_structure": "a calculated one from the Alexandria database"}, "ground_state": {"method": "r²SCAN+rVV10", "program": "dft", "energy_above_hull_meV_per_atom": 16, "magnetic_order": "ferromagnetic", "kind_of_order_is_decided_in_this_method": false}, "notes_on_the_results": {"notes": ["At Au the isomer shift comes out as +8.86 mm/s.", "At Au the quadrupole splitting comes out as 0.40 mm/s in size. That isn't given as a value, since a coarser mesh of k-points changes it by 0.15 mm/s.", "At Au the calculation gives a contact hyperfine field of zero.", "The isomer shift is against a source in Pt, from the density at the nucleus by a straight line that is fitted to the measured shifts of 12 sites. It misses those by nearly a fifth of their range, so the shift isn't given as a value.", "The remaining notes are on the crystal's structure and ground state.", "The magnetic order is undecided, since a rougher run with opposed spins, which are slight within the atomic spheres, ended near or below parallel spins and wasn't followed up. DFT often gives a metal weak moments that the real one lacks, so this one's may not be real."]}, "run_times": {"this_property": ["r²SCAN+rVV10 single point with electric field gradients, with its SCF unconverged (12 atoms, 7×7×7 k-mesh, spin-polarised, 800 eV cutoff): 11 min on 16 vCPUs (AMD EPYC).", "r²SCAN+rVV10 single point with electric field gradients, 2 runs (12 atoms, spin-polarised, 800 eV cutoff): 3.8 min (243 k-points) and 5.0 min (7×7×7 k-mesh) on 16 vCPUs (AMD EPYC).", "Together these used 5.4 vCPU-hours."]}}